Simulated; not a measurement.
{"formula": "K2CN4O5", "space_group": "P2_1/c", "property": "relaxed structure and formation energy", "method": {"name": "r²SCAN", "program": "dft", "known_error": "On oxides and halides in our tests, it missed measured formation enthalpies by 0.07 eV per atom and volumes by 1% on average. Its competing phases and elements may have used any of our builds. Put on one zero, their energies agreed within 0.13 meV per atom in nine of ten, but about one magnetic run in fifty ended in another state."}, "notes": ["A learned potential took the relaxation's first steps, and DFT finished it. No distortion of lower symmetry was looked for, except any that an order of spins or orbitals brings, so the crystal may be unstable against one.", "The hull is built from a list of measured and predicted phases of these elements, in the same method. Most of those were relaxed by a learned potential and then loosely by DFT, which in a few left the potential's cell as it was.", "A label such as K1 counts that element's sites, in the structure's order.", "The formation energy is relative to bcc K, graphite, N₂ molecules and O₂ molecules.", "Our list of phases has no other structure of this formula, so none was compared.", "The gap in r²SCAN is typically 20 to 30% too narrow, by our tests."], "values": {"formation_energy_eV_per_atom": -0.689, "energy_above_hull_meV_per_atom": 390, "cohesive_energy_eV_per_atom": 4.25, "band_gap_eV": 3.17, "gap_is_direct": false, "least_direct_gap_eV": 3.19, "density_g_per_cm3": 2.27, "volume_Å3_per_atom": 13.81, "magnetic_order": "none", "dimensions_of_bonding": 3, "is_polar": false, "nearest_neighbours_Å": {"C–O": 1.23, "N–O": 1.25, "N–N": 1.31, "K–O": 2.67}, "neighbours": {"K1": "8 O at 2.67 to 3.12 Å and 1 N at 2.91 Å [2 more N at 3.31 to 3.37 Å]", "K2": "6 O at 2.73 to 3.04 Å and 2 N at 2.84 and 2.91 Å [1 more N at 3.22 Å]", "C": "1 O at 1.23 Å and 2 N at 1.39 and 1.40 Å", "N1 and N3": "2 O at 1.25 to 1.26 Å and 1 N at 1.31 to 1.32 Å", "N2": "1 N at 1.32 Å, 1 C at 1.39 Å (N–N–C 119°) and 2 K at 2.84 and 2.91 Å", "N4": "1 N at 1.31 Å, 1 C at 1.40 Å (N–N–C 118°) and 1 K at 2.91 Å", "O1": "1 N at 1.25 Å and 2 K at 2.73 and 2.79 Å", "O2": "1 C at 1.23 Å and 3 K (1 at 2.79, 1 at 2.84 and 1 at 2.99 Å)", "O3, O4 and O5": "1 N at 1.25 to 1.26 Å and 3 K at 2.67 to 3.12 Å"}, "shortest_distances_of_other_pairs_Å": {"K–C": 3.48, "K–K": 3.81}, "lowest_mixture_of_other_formulas": [{"formula": "KNO3", "space_group": "Pnma", "share_of_atoms": 0.333, "formation_energy_eV_per_atom": -1.059, "structure_is_from": "the Materials Project"}, {"formula": "K2C2O5", "space_group": "P2_1", "share_of_atoms": 0.3, "formation_energy_eV_per_atom": -1.768, "structure_is_from": "our own calculations"}, {"formula": "N2", "space_group": "Pa-3", "share_of_atoms": 0.267, "formation_energy_eV_per_atom": -0.016, "structure_is_from": "the Materials Project"}, {"formula": "K2CO3", "space_group": "P2_1/c", "share_of_atoms": 0.1, "formation_energy_eV_per_atom": -1.914, "structure_is_from": "the Materials Project"}], "energy_above_that_mixture_meV_per_atom": 390}, "structure": {"cell": {"a": 6.821, "b": 7.35, "c": 14.076, "beta": 110.03}, "sites": [["K", "4e", 0.1347, 0.0304, 0.2223], ["K", "4e", 0.3432, 0.2435, 0.4848], ["C", "4e", 0.2304, 0.6084, 0.1349], ["N", "4e", 0.1626, 0.7044, 0.9683], ["N", "4e", 0.2825, 0.6123, 0.0478], ["N", "4e", 0.3941, 0.0192, 0.793], ["N", "4e", 0.4127, 0.5603, 0.2131], ["O", "4e", 0.006, 0.7054, 0.4651], ["O", "4e", 0.0633, 0.6483, 0.145], ["O", "4e", 0.2223, 0.7022, 0.893], ["O", "4e", 0.2366, 0.108, 0.7918], ["O", "4e", 0.4491, 0.5134, 0.6272]], "relaxed_in": "r²SCAN", "before_relaxation": {"source": "a calculated one from the Materials Cloud three-dimensional crystals database, as copied in the data set Massive Atomic Diversity", "space_group": "P2_1/c", "cell": {"a": 6.779, "b": 7.339, "c": 14.067, "beta": 109.85}, "sites": [["K", "4e", 0.134, 0.0359, 0.2223], ["K", "4e", 0.3424, 0.2407, 0.4845], ["C", "4e", 0.2323, 0.6104, 0.136], ["N", "4e", 0.1643, 0.702, 0.9683], ["N", "4e", 0.2853, 0.6132, 0.049], ["N", "4e", 0.3964, 0.0161, 0.7947], ["N", "4e", 0.4144, 0.5628, 0.2145], ["O", "4e", 0.0051, 0.7082, 0.4642], ["O", "4e", 0.0625, 0.6507, 0.1457], ["O", "4e", 0.2253, 0.6965, 0.893], ["O", "4e", 0.2374, 0.1048, 0.7941], ["O", "4e", 0.4453, 0.5095, 0.6257]]}}, "notes_on_the_results": {"notes": ["No moments survive from a start with parallel spins.", "The band gap is indirect, from Γ to the zone-boundary point k = (0.5, 0, 0). The least direct gap lies at the zone-boundary point k = (0.5, 0, 0). Here k is in the reciprocal axes of the conventional cell."]}, "run_times": {"relaxation_and_ground_state": ["The learned potential PET-MAD, first guess at the structure, which DFT may not use (48 atoms): 16 s on 4 vCPUs (AMD EPYC).", "r²SCAN single point, 2 runs (48 atoms): 22 s (18 k-points, spin-polarised) and 22 s (75 k-points) on 16 vCPUs (Intel Xeon).", "r²SCAN relaxation (48 atoms, 18 k-points, 9 steps): 30 s on 16 vCPUs (Intel Xeon).", "r²SCAN single point with band energies, 2 runs (48 atoms, 18 k-points): 29 s (bands at 37 k-points) and 49 s (bands at 67 k-points) on 16 vCPUs (Intel Xeon).", "Together these used 42 vCPU-minutes."]}}